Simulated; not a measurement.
{"material": "amorphous SiO₂/largely crystalline HfO₂ with an oxide layer of 50% Li and 50% Lu", "family": "dipole layers between amorphous silica and largely crystalline hafnia", "design": {"dopant": "Li", "codopant": "Lu", "share": 50}, "added_cations_1e14_per_cm2": {"Li": 3.63, "Lu": 3.63}, "method": "Learned potentials made this structure. NEP89 quenched the two films, and PET-MAD relaxed them, and then, with every mass set to 25 u, melted the middle of the stack at 5000 K, held it at 3200 K for 4.5 ps, cooled it to 1400 K in 9 ps and then to 100 K, and relaxed it. r²SCAN at 500 eV (PAW, Γ point, dipole correction) then relaxed it for up to 12 steps, towards 0.12 eV/Å. Atoms tagged 0 stayed where the potentials put them, and those tagged 2 moved as one body. The undoped stacks' and crystalline oxides' values were calculated beforehand in the DFT code, with the same PAW files. A threshold shift is the vacuum step of a blank, which is the same stack with a layer of HfO₂, less this stack's.", "check_against_measurements": "This method missed its check: for six elements, differences between mean shifts were 0.32 V off, where 0.25 was allowed and predicting no change gives 0.44. That supports a large change's direction, and not its size. The other quantities are unchecked. No measured shift was compared for Li. No measured shift was compared for Lu.", "limits": "There is no silicon channel, gate metal or fixed charge, and the layer was put at the interface by hand. The potentials have no explicit long-range electrostatics. PET-MAD's energies favour large dipoles more than r²SCAN's do, so it probably exaggerates differences between layers. The slab's free faces can set its gap. The melt's height is fixed by an assumed volume for each oxide, which the added thickness mostly repeats.", "note": "This is one small glass. Its step scatters from glass to glass by 0.6 to 1.2 V, depending on the layer, so only the mean of many is a prediction. A state's shares are as the DFT code divides it among the atoms, and another division would give other shares.", "zero_of_the_shifts": "The blank only adds HfO₂ to HfO₂, which should shift nothing, yet its vacuum step lies 0.26 ± 0.05 V from that of the stack with no layer, for an unknown cause. So the zero of these shifts is unsure by about that much, and those from the blank were mostly more negative than the measured ones.", "threshold_shift_of_all_cells_V": {"mean": -0.632, "standard_error": 0.084, "cells": 128, "mean_from_the_stack_with_no_layer": -0.367}, "r2SCAN": {"vacuum_step_hafnia_less_silica_eV": -0.011, "slab_gap_eV": 3.904, "highest_filled_state_shares": {"O": 0.96, "Si": 0.0, "Hf": 0.04, "Lu": 0.0, "Li": 0.0}, "lowest_empty_state_shares": {"O": 0.6, "Si": 0.11, "Hf": 0.18, "Lu": 0.08, "Li": 0.03}, "threshold_shift_V": -1.354, "largest_force_left_eV_per_angstrom": 0.071, "dopants": {"Li": {"effective_coordination_number": 2.68, "oxygen_bond_angstrom": 1.929, "share_of_its_oxygens_on_Si": 0.33, "share_of_its_oxygens_on_Hf": 0.75}, "Lu": {"effective_coordination_number": 5.85, "oxygen_bond_angstrom": 2.242, "share_of_its_oxygens_on_Si": 0.39, "share_of_its_oxygens_on_Hf": 0.74}}, "Si_O_Si_bridges": 43, "oxygens_on_one_Si": 10, "O_O_bonds": 0}, "structure_from_the_learned_potentials": {"cell_angstrom": [10.5, 10.5, 28.0], "elements": "O O O O O Si Si O Si Si Si Si O O O O O O Si O O O Si O Si Si O Si Si O O O O O O Si O O O O Si O O O O Si Si Si O O O Si Si Si O O O O O O O Si O O O Si O O Si Si O O Hf O O O Hf Hf O O O O Hf O O Hf O O Hf O Hf O O O Hf O O O O O Hf Hf O O O O O O O Hf O O O O O O O Hf Hf Hf Hf O O O O O Hf O O Hf Hf O O Hf Hf O O Hf Hf O Hf Hf O O O Lu O Lu Li O O Li Lu Lu Li O O O Li O", "tags": "0001110111010010110000111011001110100011000101001010110000100111100011111221121121211121112222111222211222222112111211222111222222121121121112211111111111111111", "positions_angstrom": [[0.65, 7.372, 8.514], [7.923, 1.244, 8.743], [8.606, 9.774, 5.73], [9.647, 0.862, 14.286], [2.575, 0.146, 11.067], [7.788, 6.725, 9.928], [7.054, 9.508, 6.173], [10.13, 6.079, 14.977], [7.914, 2.826, 9.107], [5.218, 7.65, 11.325], [3.577, 5.791, 7.105], [2.875, 1.542, 11.854], [9.646, 9.429, 8.038], [1.666, 3.479, 5.178], [8.946, 7.85, 10.055], [0.365, 2.667, 7.276], [10.436, 4.521, 11.964], [2.207, 6.603, 10.891], [6.63, 6.561, 6.908], [2.725, 1.775, 6.8], [2.504, 6.864, 6.506], [7.392, 6.573, 8.353], [3.007, 10.199, 16.192], [0.477, 9.321, 10.321], [5.392, 2.858, 11.103], [6.426, 0.661, 8.48], [5.727, 0.24, 9.859], [8.943, 4.154, 11.421], [10.016, 9.482, 6.47], [9.395, 3.806, 5.405], [9.043, 3.009, 10.25], [8.384, 5.377, 10.526], [3.306, 1.215, 13.371], [0.58, 0.2, 6.287], [7.779, 10.406, 11.86], [1.262, 1.297, 7.289], [8.175, 3.65, 7.718], [7.003, 2.709, 5.479], [6.399, 3.048, 9.807], [2.701, 8.63, 9.194], [0.353, 3.848, 6.129], [1.536, 0.612, 8.718], [5.041, 6.431, 7.197], [3.83, 2.419, 10.865], [3.737, 4.37, 6.359], [2.777, 6.337, 12.395], [5.783, 1.675, 5.788], [3.136, 2.977, 5.794], [5.366, 4.202, 11.944], [4.432, 2.27, 5.061], [1.441, 2.352, 12.182], [7.929, 3.869, 6.132], [2.973, 6.976, 9.526], [1.903, 9.938, 9.787], [6.676, 9.743, 7.746], [6.801, 7.912, 6.003], [5.627, 1.62, 7.423], [6.175, 0.134, 5.346], [7.12, 6.36, 14.055], [0.434, 5.36, 6.746], [0.163, 8.031, 6.053], [10.15, 8.471, 9.221], [4.382, 6.782, 12.449], [6.738, 7.22, 11.056], [10.32, 8.489, 16.601], [0.928, 6.899, 6.959], [2.892, 5.455, 8.536], [7.207, 5.324, 6.021], [6.274, 0.003, 11.375], [1.138, 3.859, 12.785], [8.04, 3.686, 12.651], [2.468, 4.766, 12.701], [8.506, 5.515, 18.734], [1.531, 0.138, 20.926], [10.275, 8.243, 22.936], [6.641, 0.262, 14.562], [5.901, 4.796, 13.767], [3.278, 1.554, 21.409], [2.597, 9.696, 17.697], [7.598, 8.84, 16.206], [6.78, 0.185, 22.881], [8.145, 0.958, 16.977], [10.276, 6.803, 21.412], [5.349, 1.757, 17.143], [2.839, 1.329, 16.075], [6.234, 0.104, 16.47], [5.027, 7.918, 21.122], [2.298, 4.065, 16.689], [0.906, 7.811, 14.97], [9.623, 8.607, 14.177], [5.028, 9.391, 22.511], [8.538, 5.389, 20.927], [3.277, 0.185, 22.882], [8.524, 7.915, 21.125], [3.468, 5.79, 17.326], [3.368, 1.616, 19.236], [10.248, 1.822, 19.273], [6.774, 8.244, 22.939], [5.027, 2.669, 21.119], [6.779, 5.434, 22.881], [5.028, 4.14, 22.51], [1.294, 0.665, 18.579], [10.109, 6.67, 19.222], [10.28, 5.434, 22.886], [3.278, 5.436, 22.884], [3.278, 8.245, 22.937], [8.538, 0.138, 20.927], [1.53, 5.388, 20.927], [10.28, 0.183, 22.884], [0.539, 4.659, 16.151], [0.182, 9.649, 18.974], [8.528, 2.666, 21.124], [1.636, 6.551, 16.517], [0.373, 0.854, 16.714], [7.982, 6.368, 16.953], [1.527, 7.916, 21.126], [4.618, 4.198, 17.773], [8.432, 7.186, 15.159], [3.276, 6.805, 21.411], [6.775, 6.805, 21.412], [1.528, 9.39, 22.512], [6.198, 3.061, 14.629], [4.347, 4.977, 14.938], [2.998, 6.744, 18.98], [5.032, 0.142, 20.926], [10.279, 2.994, 22.934], [8.528, 9.389, 22.511], [6.776, 2.995, 22.935], [1.53, 2.666, 21.122], [1.53, 4.14, 22.511], [9.402, 10.199, 15.923], [3.28, 2.994, 22.936], [7.298, 3.89, 18.704], [5.125, 2.683, 18.897], [6.777, 1.556, 21.411], [9.677, 4.075, 17.519], [6.96, 6.773, 19.284], [8.531, 4.14, 22.511], [8.49, 2.308, 18.446], [1.896, 9.645, 15.082], [6.424, 7.678, 17.608], [10.279, 1.553, 21.41], [5.029, 5.39, 20.925], [4.478, 9.81, 15.716], [4.54, 7.215, 9.917], [4.234, 3.058, 15.821], [5.908, 1.525, 12.008], [7.689, 1.686, 13.502], [4.78, 10.394, 13.874], [0.786, 3.523, 14.377], [5.305, 9.227, 11.857], [9.16, 9.299, 12.36], [1.153, 7.861, 18.411], [1.284, 1.32, 14.551], [4.536, 9.991, 19.242], [4.861, 7.022, 16.752], [5.934, 9.478, 18.165], [6.805, 1.545, 19.337], [8.995, 9.317, 19.666], [1.981, 7.243, 13.423]]}, "structure_after_r2SCAN": {"cell_angstrom": [10.5, 10.5, 28.0], "elements": "O O O O O Si Si O Si Si Si Si O O O O O O Si O O O Si O Si Si O Si Si O O O O O O Si O O O O Si O O O O Si Si Si O O O Si Si Si O O O O O O O Si O O O Si O O Si Si O O Hf O O O Hf Hf O O O O Hf O O Hf O O Hf O Hf O O O Hf O O O O O Hf Hf O O O O O O O Hf O O O O O O O Hf Hf Hf Hf O O O O O Hf O O Hf Hf O O Hf Hf O O Hf Hf O Hf Hf O O O Lu O Lu Li O O Li Lu Lu Li O O O Li O", "tags": "0001110111010010110000111011001110100011000101001010110000100111100011111221121121211121112222111222211222222112111211222111222222121121121112211111111111111111", "positions_angstrom": [[0.65, 7.372, 8.514], [7.923, 1.244, 8.743], [8.606, 9.774, 5.73], [9.745, 0.684, 14.108], [2.664, 0.088, 11.021], [7.829, 6.706, 9.917], [7.054, 9.508, 6.173], [10.247, 5.948, 14.833], [7.934, 2.82, 9.098], [5.263, 7.63, 11.295], [3.577, 5.791, 7.105], [2.935, 1.512, 11.773], [9.646, 9.429, 8.038], [1.666, 3.479, 5.178], [8.966, 7.836, 10.031], [0.365, 2.667, 7.276], [10.513, 4.488, 11.883], [2.249, 6.584, 10.862], [6.63, 6.561, 6.908], [2.725, 1.775, 6.8], [2.504, 6.864, 6.506], [7.392, 6.573, 8.353], [3.117, 10.025, 16.053], [0.514, 9.318, 10.312], [5.435, 2.83, 11.062], [6.426, 0.661, 8.48], [5.735, 0.219, 9.85], [9.013, 4.132, 11.367], [10.016, 9.482, 6.47], [9.395, 3.806, 5.405], [9.1, 2.99, 10.197], [8.442, 5.356, 10.485], [3.374, 1.228, 13.297], [0.58, 0.2, 6.287], [7.857, 10.411, 11.771], [1.262, 1.297, 7.289], [8.175, 3.65, 7.718], [7.003, 2.709, 5.479], [6.426, 3.056, 9.767], [2.703, 8.611, 9.125], [0.353, 3.848, 6.129], [1.536, 0.612, 8.718], [5.041, 6.431, 7.197], [3.893, 2.373, 10.772], [3.737, 4.37, 6.359], [2.867, 6.239, 12.331], [5.783, 1.675, 5.788], [3.136, 2.977, 5.794], [5.4, 4.169, 11.9], [4.432, 2.27, 5.061], [1.488, 2.295, 12.016], [7.929, 3.869, 6.132], [3.002, 6.978, 9.506], [1.936, 9.918, 9.757], [6.676, 9.743, 7.746], [6.801, 7.912, 6.003], [5.627, 1.62, 7.423], [6.175, 0.134, 5.346], [7.21, 6.291, 13.903], [0.434, 5.36, 6.746], [0.163, 8.031, 6.053], [10.163, 8.478, 9.226], [4.455, 6.713, 12.385], [6.765, 7.177, 11.02], [10.442, 8.336, 16.525], [0.928, 6.899, 6.959], [2.892, 5.455, 8.536], [7.207, 5.324, 6.021], [6.335, -0.014, 11.352], [1.208, 3.777, 12.676], [8.106, 3.649, 12.584], [2.553, 4.663, 12.585], [8.636, 5.33, 18.562], [1.688, -0.075, 20.742], [10.432, 8.03, 22.752], [6.65, 0.168, 14.382], [5.999, 4.721, 13.708], [3.435, 1.342, 21.226], [2.709, 9.492, 17.542], [7.727, 8.707, 16.04], [6.936, -0.028, 22.697], [8.253, 0.821, 16.772], [10.433, 6.59, 21.229], [5.485, 1.587, 16.975], [2.951, 1.151, 15.989], [6.341, -0.072, 16.308], [5.183, 7.705, 20.938], [2.405, 3.888, 16.487], [1.016, 7.679, 14.898], [9.766, 8.502, 14.1], [5.184, 9.178, 22.327], [8.695, 5.176, 20.743], [3.434, -0.028, 22.698], [8.681, 7.702, 20.941], [3.621, 5.611, 17.137], [3.521, 1.406, 19.061], [10.393, 1.642, 19.092], [6.93, 8.031, 22.755], [5.184, 2.456, 20.935], [6.936, 5.221, 22.698], [5.184, 3.928, 22.326], [1.45, 0.497, 18.446], [10.257, 6.465, 19.037], [10.437, 5.221, 22.702], [3.434, 5.223, 22.7], [3.435, 8.032, 22.753], [8.695, -0.075, 20.743], [1.686, 5.175, 20.743], [10.436, -0.03, 22.7], [0.656, 4.548, 16.035], [0.327, 9.485, 18.833], [8.684, 2.453, 20.94], [1.757, 6.395, 16.406], [0.486, 0.715, 16.552], [8.123, 6.208, 16.78], [1.684, 7.703, 20.942], [4.714, 4.004, 17.616], [8.554, 7.049, 15.004], [3.433, 6.592, 21.228], [6.932, 6.592, 21.229], [1.684, 9.178, 22.328], [6.348, 2.993, 14.564], [4.431, 4.862, 14.855], [3.18, 6.556, 18.814], [5.189, -0.071, 20.742], [10.436, 2.781, 22.75], [8.685, 9.176, 22.328], [6.932, 2.782, 22.751], [1.687, 2.453, 20.938], [1.687, 3.927, 22.327], [9.538, 10.027, 15.803], [3.436, 2.781, 22.752], [7.414, 3.706, 18.527], [5.291, 2.508, 18.737], [6.933, 1.343, 21.227], [9.79, 3.89, 17.356], [7.107, 6.59, 19.109], [8.688, 3.927, 22.327], [8.633, 2.132, 18.274], [1.997, 9.518, 14.934], [6.572, 7.514, 17.454], [10.436, 1.34, 21.226], [5.185, 5.178, 20.741], [4.578, 9.622, 15.57], [4.565, 7.249, 9.879], [4.342, 2.872, 15.676], [5.976, 1.517, 11.964], [7.765, 1.64, 13.463], [4.836, 10.22, 13.761], [0.855, 3.411, 14.25], [5.373, 9.201, 11.842], [9.358, 9.597, 12.529], [1.324, 7.685, 18.312], [1.356, 1.217, 14.496], [4.649, 9.799, 19.068], [5.027, 6.847, 16.597], [6.052, 9.304, 17.996], [6.966, 1.353, 19.15], [9.141, 9.101, 19.501], [2.1, 7.119, 13.383]]}, "run_times": ["melt and quench of 2 cells with the learned potential PET-MAD, 64 runs (160 atoms): 1,886 to 5,383 s each on 4 vCPUs (AMD EPYC, Intel Xeon).", "r²SCAN relaxation, 128 runs (160 atoms): 102 to 1,441 s each on 16 vCPUs (AMD EPYC, Intel Xeon).", "HSE06 single point, 4 runs (160 atoms): 375 to 519 s each on 16 vCPUs (AMD EPYC)."]}